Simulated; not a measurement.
{"formula": "VSbS3", "space_group": "Pnma", "property": "Bader charges", "method": {"name": "r²SCAN+rVV10, with Bader's analysis of the density", "program": "our DFT code", "known_error": "In our tests on over 100 crystals, our DFT code's and VASP's mean charges of an element differed by 0.01 e in the median, and by about 0.3 e at most, in perchlorates, where our DFT code's match a calculation with all the electrons."}, "notes": ["Sites are numbered by element in the order of the structure's list, and are given only where an element's atoms differ by 0.05 e or more.", "A Bader charge is not an oxidation state: in a salt it's usually smaller, and in an alloy it also counts how the atoms share the space.", "Our own script averages the atoms' charges, and gives any maximum of the density on a bond between two like atoms of a non-metal or metalloid to those atoms.", "The values leave out spin–orbit coupling.", "The remaining notes are on the crystal's structure and ground state.", "Without a U, the gap in r²SCAN+rVV10 of a compound with moments on an open d shell can be several times too narrow.", "r²SCAN+rVV10 can choose the wrong magnetic order, or give one to a crystal that really has none."], "structure": {"cell": {"a": 8.423, "b": 3.649, "c": 13.388}, "sites": [["V", "4c", 0.1339, 0.25, 0.0393], ["Sb", "4c", 0.0236, 0.25, 0.6518], ["S", "4c", 0.0134, 0.25, 0.8862], ["S", "4c", 0.175, 0.25, 0.4904], ["S", "4c", 0.285, 0.25, 0.2016]], "relaxed_in": "r²SCAN+rVV10", "starting_structure": "a calculated one from the Alexandria database"}, "values": {"mean_charges_e": {"V": 1.5, "Sb": 1.28, "S": -0.93}, "charges_of_unlike_sites_e": {"S1": -0.98, "S2": -0.95, "S3": -0.84}, "mean_basin_volumes_Å3": {"V": 9.7, "Sb": 21.6, "S": 23.8}}, "ground_state": {"method": "r²SCAN+rVV10", "program": "our DFT code", "energy_above_hull_meV_per_atom": 0, "magnetic_order": "ferromagnetic"}, "run_times": {"this_property": ["Our DFT code, r²SCAN+rVV10 single point with Bader charges (20 atoms, 112 k-points, spin-polarised): 51 s on 16 vCPUs (AMD EPYC)."]}}